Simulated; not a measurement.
{"formula": "Co2ZnB", "space_group": "C2/m", "property": "orbital make-up of the electronic states", "method": {"name": "r²SCAN, with Löwdin's projections of the states", "program": "our DFT code", "known_error": "In our tests on 61 crystals, our DFT code and VASP agreed within 0.05 eV on a centre and 1 point on a share nine times in ten, but another choice of orbitals often changes a share by 10 to 60% of itself, and typically moves a centre by 0.1 eV, or by 0.3 for an early metal's d and 0.7 for a metal's p."}, "notes": ["Our DFT code projects the states on free atoms' orbitals, made orthogonal by Löwdin's method, and our own script averages over energy, so counts and shares are approximate.", "A shell's centre is the mean energy of the middle 80% of its filled states, over all its element's atoms, and its marks are the means around their 10% and 90% points. Its count includes its share of the bonds, so a formally empty shell has one too.", "In our tests against measurement (in arXiv:1505.05245 and arXiv:2007.11150), r²SCAN put the d states of Zn and Cd 1.6 to 3.2 eV too high.", "Energies are from the Fermi level, and states are counted down to −12 eV, or −17 for Zn 3d and B 2p. A shell may have gaps between its marks, so its centre is a mean and needn't be a level. Weight in a distant band can pull a mark far out, and the centre too.", "Densities of states are of both spins, and are converged to about 5%, except beside narrow peaks and in dips. Those at the Fermi level are averaged over about 0.1 eV, so beside a steep edge they take in its tail.", "The rest of the states lies in shells that aren't named, such as most elements' outer s, or in no orbital, as between the atoms. Most metals' empty p shells aren't projected on, so their neighbours' counts and shares take in part of that weight.", "The remaining notes are on the crystal's structure and ground state.", "r²SCAN puts the magnetic metals Cr, Fe and Co too low in energy beside many of their compounds, so one that has been made can seem unstable, most of all where that element is among its competing phases.", "r²SCAN can give a metal moments that are too large, or that the real one lacks, and can choose the wrong order."], "values": {"filled_shells": {"Co 3d": {"electrons_per_atom": 7.9, "centre_eV": -2.5, "lower_mark_eV": -5.1, "upper_mark_eV": -0.8}, "Zn 3d": {"electrons_per_atom": 10.0, "centre_eV": -7.55, "lower_mark_eV": -8.1, "upper_mark_eV": -6.8}, "B 2p": {"electrons_per_atom": 2.8, "centre_eV": -5.45, "lower_mark_eV": -9.1, "upper_mark_eV": -2.0}}, "states_at_the_fermi_level_per_eV_per_atom": 0.54, "mean_states_per_eV_per_atom_in_ranges_from_the_fermi_level": {"−1.5 to 0 eV": 0.78, "−0.3 to 0 eV": 0.5, "0 to 0.3 eV": 0.57, "0 to 1.5 eV": 0.5}, "shares_at_the_fermi_level_percent": {"Co 3d": 81, "B 2p": 6, "Zn 3d": 1, "the rest": 12}, "states_at_the_fermi_level_per_eV_per_atom_of_its_element": {"Co 3d": 0.87, "Zn 3d": 0.013, "B 2p": 0.14}}, "structure": {"cell": {"a": 9.645, "b": 2.762, "c": 5.961, "beta": 94.83}, "sites": [["Co", "4i", 0.0437, 0, 0.3077], ["Co", "4i", 0.2297, 0, 0.6593], ["Zn", "4i", 0.3711, 0, 0.0311], ["B", "4i", 0.4107, 0, 0.4404]], "relaxed_in": "r²SCAN", "starting_structure": "a calculated one from the Alexandria database"}, "ground_state": {"method": "r²SCAN", "program": "our DFT code", "energy_above_hull_meV_per_atom": 42, "magnetic_order": "antiferromagnetic"}, "notes_on_the_results": {"notes": ["Within 1.5 eV of the Fermi level the density of states, per eV and atom and averaged over about 0.1 eV, is highest (1.37) at the lower end of that range. Within 1.5 eV of the Fermi level it is lowest (0.22) at the upper end of that range."]}, "run_times": {"this_property": ["Our DFT code, r²SCAN single point with density of states (16 atoms, 507 k-points, 3,750-point k-mesh for the density of states, spin-polarised): 4.5 min on 16 vCPUs (AMD EPYC)."]}}